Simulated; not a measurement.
{"formula": "Ba4PtO6", "space_group": "R-3c", "property": "phonon spectrum", "method": {"name": "harmonic phonons by finite displacements in r²SCAN", "program": "The DFT code for the forces and phonopy 4.13 for the interpolation, with our own scripts for the force constants and sums", "known_error": "In our tests of r²SCAN on insulators without moments, the highest optical frequency at Γ, without any longitudinal shift, was typically 1.3% from the measured one (91 crystals) and the entropy at 298 K 1.2% (62), with nine in ten within about 6 and 4%, but one soft polar mode was 30% too low."}, "notes": ["The force constants are from frozen waves at 4 distinct wavevectors, on a superlattice that is at least 14 Å across.", "The LO–TO splitting is from Born charges and ε∞ found by perturbation theory with r²SCAN.", "The optical frequencies at Γ are without the shift of the longitudinal modes.", "The sums over the modes are given whether or not the crystal survives to each temperature, and leave out anharmonicity and thermal expansion.", "An instability between the calculated wavevectors could be missed, as could a weak one to a uniform strain.", "The Debye temperature is that of a Debye spectrum with the same mean frequency, and can lie far from the usual one, which rests on the sound waves.", "The dispersion's lines are in the reciprocal axes of the conventional cell, and run from Γ up to the wave that doubles the primitive cell. A point with * is interpolated, which is least sure for the lowest branches, and can make a real mode imaginary. At ζ = 0 the longitudinal modes have their shift for that direction.", "Wavevectors q are in the reciprocal axes of the conventional cell.", "The values leave out spin–orbit coupling.", "The remaining notes are on the crystal's structure and ground state.", "In our tests on compounds of Rh, Ir, Pd, Pt or Au with oxygen or a halogen, the gap in r²SCAN was typically 30 to 50% narrower than HSE06's, which may itself be too wide."], "structure": {"cell": {"a": 10.244, "c": 12.706}, "sites": [["Ba", "6a", 0, 0, 0.25], ["Ba", "18e", 0.3689, 0, 0.25], ["Pt", "6b", 0, 0, 0], ["O", "36f", 0.0217, 0.1769, 0.4057]], "relaxed_in": "r²SCAN", "starting_structure": "a measured one from the Crystallography Open Database"}, "values": {"has_imaginary_modes": false, "highest_frequency_cm-1": 522, "optical_frequencies_at_gamma_cm-1": [54, 54, 78, 78, 80, 80, 80, 82, 90, 93, 93, 94, 114, 114, 115, 118, 118, 119, 121, 121, 130, 137, 137, 144, 144, 166, 172, 186, 208, 232, 232, 263, 263, 274, 293, 293, 297, 308, 308, 313, 313, 331, 347, 347, 354, 360, 360, 366, 366, 392, 409, 409, 415, 426, 447, 461, 461, 470, 470, 482, 482, 501, 513], "highest_longitudinal_frequency_at_gamma_cm-1": 522, "frequencies_at_zone_boundary_cm-1": {"q = (1/2, 0, 1/2)": [42, 42, 53, 53, 74, 74, 84, 84, 85, 85, 88, 88, 93, 93, 98, 98, 101, 101, 111, 111, 127, 127, 135, 135, 136, 136, 142, 142, 181, 181, 194, 194, 242, 242, 250, 250, 288, 288, 301, 301, 308, 308, 325, 325, 339, 339, 352, 352, 357, 357, 371, 371, 412, 412, 427, 427, 431, 431, 465, 465, 477, 477, 503, 503, 510, 510], "q = (0, 1/2, 1)": [45, 53, 65, 67, 69, 69, 70, 78, 78, 80, 91, 92, 95, 98, 102, 102, 104, 109, 113, 116, 124, 128, 128, 132, 142, 144, 146, 150, 163, 168, 187, 192, 225, 242, 250, 272, 287, 291, 294, 305, 311, 317, 320, 326, 346, 346, 348, 350, 354, 360, 374, 375, 399, 413, 419, 421, 429, 441, 461, 470, 480, 486, 495, 505, 510, 512], "q = (0, 0, 3/2)": [69, 69, 69, 69, 76, 76, 77, 77, 77, 77, 85, 85, 91, 91, 91, 91, 116, 116, 123, 123, 123, 123, 130, 130, 130, 130, 145, 145, 171, 171, 186, 186, 242, 242, 242, 242, 295, 295, 313, 313, 313, 313, 323, 323, 323, 323, 348, 348, 358, 358, 358, 358, 409, 409, 448, 448, 448, 448, 467, 467, 488, 488, 488, 488, 508, 508]}, "dispersion_cm-1": {"(ζ, 0, 0)": {"ζ = 0": [0, 0, 0, 54, 54, 78, 79, 79, 80, 80, 82, 90, 93, 94, 102, 114, 115, 115, 118, 118, 119, 121, 125, 130, 137, 144, 144, 166, 172, 178, 186, 208, 232, 232, 263, 263, 274, 293, 297, 302, 308, 308, 313, 315, 331, 347, 348, 354, 360, 360, 366, 367, 392, 409, 415, 426, 447, 452, 461, 470, 470, 482, 482, 501, 513, 522], "ζ = 3/4*": [51, 55, 59, 60, 73, 75, 76, 77, 79, 81, 86, 89, 92, 97, 101, 102, 107, 113, 115, 118, 127, 128, 130, 130, 135, 136, 147, 156, 167, 167, 187, 190, 230, 240, 247, 262, 289, 294, 301, 304, 309, 320, 322, 331, 334, 335, 347, 348, 355, 360, 371, 377, 404, 413, 424, 425, 433, 447, 465, 467, 478, 484, 495, 507, 508, 512], "ζ = 3/2": [45, 53, 65, 67, 69, 69, 70, 78, 78, 80, 91, 92, 95, 98, 102, 102, 104, 109, 113, 116, 124, 128, 128, 132, 142, 144, 146, 150, 163, 168, 187, 192, 225, 242, 250, 272, 287, 291, 294, 305, 311, 317, 320, 326, 346, 346, 348, 350, 354, 360, 374, 375, 399, 413, 419, 421, 429, 441, 461, 470, 480, 486, 495, 505, 510, 512]}, "(ζ, ζ, 0)": {"ζ = 0": [0, 0, 0, 54, 54, 78, 79, 79, 80, 80, 82, 90, 93, 94, 102, 114, 115, 115, 118, 118, 119, 121, 125, 130, 137, 144, 144, 166, 172, 178, 186, 208, 232, 232, 263, 263, 274, 293, 297, 302, 308, 308, 313, 315, 331, 347, 348, 354, 360, 360, 366, 367, 392, 409, 415, 426, 447, 452, 461, 470, 470, 482, 482, 501, 513, 522], "ζ = 1/3*": [41, 47, 53, 63, 71, 72, 76, 79, 80, 86, 87, 89, 92, 95, 98, 103, 108, 110, 111, 122, 126, 126, 128, 129, 133, 142, 147, 162, 167, 168, 192, 193, 229, 242, 248, 266, 290, 290, 294, 300, 315, 316, 321, 324, 338, 344, 344, 349, 359, 360, 365, 381, 409, 411, 419, 426, 431, 434, 462, 467, 477, 482, 493, 503, 514, 515], "ζ = 1/2": [45, 53, 65, 67, 69, 69, 70, 78, 78, 80, 91, 92, 95, 98, 102, 102, 104, 109, 113, 116, 124, 128, 128, 132, 142, 144, 146, 150, 163, 168, 187, 192, 225, 242, 250, 272, 287, 291, 294, 305, 311, 317, 320, 326, 346, 346, 348, 350, 354, 360, 374, 375, 399, 413, 419, 421, 429, 441, 461, 470, 480, 486, 495, 505, 510, 512]}, "(0, 0, ζ)": {"ζ = 0": [0, 0, 0, 54, 54, 78, 78, 79, 80, 80, 82, 93, 93, 93, 104, 114, 114, 115, 118, 118, 119, 121, 121, 130, 137, 137, 144, 144, 172, 186, 203, 208, 232, 232, 263, 263, 275, 293, 293, 297, 308, 308, 313, 313, 331, 347, 347, 360, 360, 366, 366, 368, 409, 409, 415, 426, 447, 461, 461, 470, 470, 482, 482, 501, 513, 518], "ζ = 3/4*": [41, 41, 65, 65, 70, 75, 75, 76, 81, 81, 84, 87, 87, 96, 105, 108, 112, 112, 120, 120, 121, 121, 130, 130, 130, 141, 141, 146, 173, 179, 182, 193, 232, 232, 256, 256, 284, 297, 300, 300, 314, 314, 325, 325, 339, 339, 349, 349, 367, 368, 368, 369, 405, 410, 417, 417, 430, 459, 459, 470, 470, 497, 497, 498, 509, 512], "ζ = 3/2": [69, 69, 69, 69, 76, 76, 77, 77, 77, 77, 85, 85, 91, 91, 91, 91, 116, 116, 123, 123, 123, 123, 130, 130, 130, 130, 145, 145, 171, 171, 186, 186, 242, 242, 242, 242, 295, 295, 313, 313, 313, 313, 323, 323, 323, 323, 348, 348, 358, 358, 358, 358, 409, 409, 448, 448, 448, 448, 467, 467, 488, 488, 488, 488, 508, 508]}}, "density_of_states": {"bin_width_cm-1": 40, "percent_of_modes": [1, 11, 18, 12, 6, 2, 4, 9, 11, 4, 8, 6, 7, 0]}, "mean_frequency_cm-1": 246, "mean_frequency_by_element_cm-1": {"Ba": 106, "Pt": 174, "O": 351}, "debye_temperature_of_the_mean_frequency_K": 471, "widest_gap_cm-1": 17, "branch_groups": [{"branches": 32, "range_cm-1": [0, 208], "kinetic_energy_percent": {"Ba": 74, "Pt": 15, "O": 11}}, {"branches": 20, "range_cm-1": [225, 381], "kinetic_energy_percent": {"O": 96}}, {"branches": 14, "range_cm-1": [392, 522], "kinetic_energy_percent": {"O": 94}}], "zero_point_energy_meV_per_atom": 45.7, "vibrational_free_energy_meV_per_atom": {"50 K": 45, "100 K": 42, "200 K": 26, "298 K": 2, "600 K": -114, "1000 K": -325}, "vibrational_entropy_J_per_K_mol_atoms": {"50 K": 3.2, "100 K": 9.4, "200 K": 20.0, "298 K": 28.1, "600 K": 44.2, "1000 K": 56.7}, "isochoric_heat_capacity_J_per_K_mol_atoms": {"50 K": 6.1, "100 K": 11.9, "200 K": 18.7, "298 K": 21.6, "600 K": 24.0, "1000 K": 24.6}, "isochoric_specific_heat_at_298_K_J_per_g_K": 0.283, "mean_on_site_force_constant_N_per_m": {"Ba": 108, "Pt": 527, "O": 126}, "rms_displacement_along_one_axis_at_298_K_Å": {"Ba": 0.09, "Pt": 0.065, "O": 0.093}, "rms_displacement_along_one_axis_at_0_K_Å": {"Ba": 0.037, "Pt": 0.027, "O": 0.06}, "rms_displacement_by_axis_at_298_K_Å": {"Ba": {"c": 0.088, "perpendicular to c": 0.091}, "Pt": {"c": 0.063, "perpendicular to c": 0.066}, "O": {"c": 0.09, "perpendicular to c": 0.094}}}, "ground_state": {"method": "r²SCAN", "program": "dft", "energy_above_hull_meV_per_atom": 0, "magnetic_order": "none"}, "notes_on_the_results": {"notes": ["The zone's boundary is listed only where a wave doubles the cell. The softest mode there has 84% of its kinetic energy on Ba. Ba moves furthest."]}, "run_times": {"this_property": ["r²SCAN single point (22 atoms, 128 k-points): 25 s on 4 vCPUs (AMD EPYC).", "r²SCAN single point, 56 runs: from 27 s (22 atoms, 128 k-points) to 78 s (44 atoms, 64 k-points) on 16 vCPUs (AMD EPYC), summing to 48 min.", "r²SCAN DFPT permittivity and Born charges with their ground state (22 atoms, 54 k-points, further k-points of its own for the field's response): 4 s on one H100 GPU.", "phonopy, phonon spectrum and thermal properties from given force constants (22 atoms): 4 s on 4 vCPUs (AMD EPYC).", "phonopy, phonon density of states from given force constants (22 atoms): 2 s on 4 vCPUs (AMD EPYC).", "phonopy, phonon dispersion from given force constants (22 atoms): 1 s on 4 vCPUs (AMD EPYC).", "Together these used 13 vCPU-hours and 4 s of an H100."]}}